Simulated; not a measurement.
{"series": "Er on Sb's site in different crystals", "what_changes": "the host, in order of its band gap", "about": "These values are gathered from the members' own records, and the series may have further members that aren't given here. A pair of members is compared in the methods that have both. The methods disagree on it if two put it in opposite orders, each by more than any stated margin, and it's otherwise too close to tell if one is within that margin. Signs are counted likewise. A percentage is null where the mean size is within the margin. Agreement between methods doesn't show that they're right.", "quantities": [{"quantity": "the donor level, at which it stops being positive, in eV below the conduction-band bottom", "methods_and_checks": ["Each member is one guest atom in a supercell at one k-point, corrected for the cell's size, and usually by a larger cell in r²SCAN, which in narrow gaps has four. With VASP its structures were searched for in PBEsol and relaxed in r²SCAN, with rVV10 where that is named. The hybrids HSE06 and DD-RSH-CAM, in our DFT code, start mainly from those and from each other's, and r²SCAN's levels are set against HSE06's band edges, so the three aren't independent. Spin–orbit coupling is left out. Where an element has several sites, members may be on different ones. A value that isn't settled is left out, and the members' own records have further doubts. On 104 measured levels r²SCAN was 14% of the gap off on average, which passed our mark. It missed on 3d metals on a site and in Ge. On 105 measured levels HSE06 was 13% of the gap off on average, which passed our mark. It missed on 3d metals on a site, on interstitials and in Ge. On 98 measured levels DD-RSH-CAM was 16% of the gap off on average, which passed our mark. It missed on 3d metals on a site, on interstitials, in Ge, on single acceptors, on interstitial hydrogen and on 3d metals. The tests of the method as it's run here weren't blind: the calculation, and our rules for which values count, were refined after results on those cases had been seen, though nothing was fitted to them. In earlier blind tests against measurement, all three passed our mark on hydrogen and missed it on single donors, and r²SCAN passed it on 3d metals and missed it on single acceptors. A level in the gap is never negative, so the tally of signs says nothing here."], "members": [{"member": "Sb2Te3 (R-3m)", "note": "None was found in each method. Its 4f electrons are held in the core."}, {"member": "BiSbTe3 (P2/m)", "note": "None was found in each method. Its 4f electrons are held in the core."}, {"member": "Sb2Se3 (Pnma)", "note": "It is (+2/0) in each method. Its 4f electrons are held in the core.", "r²SCAN+rVV10": 1.14, "HSE06": 1.11, "DD-RSH-CAM": 1.08}, {"member": "Sb2S3 (Pnma)", "note": "It is (+2/0) in each method. Its 4f electrons are held in the core.", "r²SCAN+rVV10": 1.45, "HSE06": 1.4, "DD-RSH-CAM": 1.39}], "agreement": {"margin": 0.05, "all methods": {"on_each_member's_sign": {"agree": 2, "disagree": 0}, "on_each_pair's_order": {"agree": 1, "disagree": 0}}, "HSE06 against r²SCAN+rVV10": {"on_each_member's_sign": {"agree": 2, "disagree": 0}, "on_each_pair's_order": {"agree": 1, "disagree": 0}, "mean_difference": -0.04, "mean_absolute_difference_as_percent_of_the_mean_size": 3.1, "mean_absolute_difference_in_changes_between_members_as_percent_of_their_mean_size": 6.5}, "DD-RSH-CAM against r²SCAN+rVV10": {"on_each_member's_sign": {"agree": 2, "disagree": 0}, "on_each_pair's_order": {"agree": 1, "disagree": 0}, "mean_difference": -0.06, "mean_absolute_difference_as_percent_of_the_mean_size": 4.6, "mean_absolute_difference_in_changes_between_members_as_percent_of_their_mean_size": 0.0}}}, {"quantity": "the acceptor level, at which it turns negative, in eV above the valence-band top", "methods_and_checks": ["Each member is one guest atom in a supercell at one k-point, corrected for the cell's size, and usually by a larger cell in r²SCAN, which in narrow gaps has four. With VASP its structures were searched for in PBEsol and relaxed in r²SCAN, with rVV10 where that is named. The hybrids HSE06 and DD-RSH-CAM, in our DFT code, start mainly from those and from each other's, and r²SCAN's levels are set against HSE06's band edges, so the three aren't independent. Spin–orbit coupling is left out. Where an element has several sites, members may be on different ones. A value that isn't settled is left out, and the members' own records have further doubts. On 104 measured levels r²SCAN was 14% of the gap off on average, which passed our mark. It missed on 3d metals on a site and in Ge. On 105 measured levels HSE06 was 13% of the gap off on average, which passed our mark. It missed on 3d metals on a site, on interstitials and in Ge. On 98 measured levels DD-RSH-CAM was 16% of the gap off on average, which passed our mark. It missed on 3d metals on a site, on interstitials, in Ge, on single acceptors, on interstitial hydrogen and on 3d metals. The tests of the method as it's run here weren't blind: the calculation, and our rules for which values count, were refined after results on those cases had been seen, though nothing was fitted to them. In earlier blind tests against measurement, all three passed our mark on hydrogen and missed it on single donors, and r²SCAN passed it on 3d metals and missed it on single acceptors. A level in the gap is never negative, so the tally of signs says nothing here."], "members": [{"member": "Sb2Te3 (R-3m)", "note": "None was found in each method. Its 4f electrons are held in the core."}, {"member": "BiSbTe3 (P2/m)", "note": "None was found in each method. Its 4f electrons are held in the core."}, {"member": "Sb2Se3 (Pnma)", "note": "It is (0/−2) in each method. Its 4f electrons are held in the core.", "r²SCAN+rVV10": 1.28, "HSE06": 1.37, "DD-RSH-CAM": 1.33}, {"member": "Sb2S3 (Pnma)", "note": "It is (0/−2) in each method. Its 4f electrons are held in the core.", "r²SCAN+rVV10": 1.44, "HSE06": 1.48, "DD-RSH-CAM": 1.46}], "agreement": {"margin": 0.05, "all methods": {"on_each_member's_sign": {"agree": 2, "disagree": 0}, "on_each_pair's_order": {"agree": 1, "disagree": 0}}, "HSE06 against r²SCAN+rVV10": {"on_each_member's_sign": {"agree": 2, "disagree": 0}, "on_each_pair's_order": {"agree": 1, "disagree": 0}, "mean_difference": 0.065, "mean_absolute_difference_as_percent_of_the_mean_size": 4.8, "mean_absolute_difference_in_changes_between_members_as_percent_of_their_mean_size": 31.3}, "DD-RSH-CAM against r²SCAN+rVV10": {"on_each_member's_sign": {"agree": 2, "disagree": 0}, "on_each_pair's_order": {"agree": 1, "disagree": 0}, "mean_difference": 0.035, "mean_absolute_difference_as_percent_of_the_mean_size": 2.6, "mean_absolute_difference_in_changes_between_members_as_percent_of_their_mean_size": 18.8}}}, {"quantity": "formation energy from the elements at 0 K, with the Fermi level in mid-gap, in eV", "methods_and_checks": ["The guest comes from its element at 0 K, and any atom that it replaces returns to its own, so no compound limits their chemical potentials. The Fermi level is in the middle of HSE06's gap, and each method has its own lowest charge there. The elements have r²SCAN's structures and magnetic orders in each method, but for weak moments and moves worth under 0.05 eV, and any change that r²SCAN found in a larger supercell is added in each. Unless it's noted otherwise, the r²SCAN and rev-vdW-DF2 values are VASP's, shifted by our DFT code's difference from it on single points in r²SCAN. The HSE06 value comes from the same code and supercells as its levels, with no dispersion forces. The rev-vdW-DF2 value comes from single points in VASP on r²SCAN's structures and spins, at each charge within 0.5 eV of the lowest in r²SCAN. HSE06's and rev-vdW-DF2's formation energies haven't been checked against measurements."], "members": [{"member": "Sb2Te3 (R-3m)", "note": "The 4f electrons of Er are held in the core, in the metal too, which may move all these values alike by some tenths of an eV. Its 4f electrons are held in the core.", "r²SCAN+rVV10": -3.49, "HSE06": -3.6, "rev-vdW-DF2": -2.91}, {"member": "BiSbTe3 (P2/m)", "note": "The 4f electrons of Er are held in the core, in the metal too, which may move all these values alike by some tenths of an eV. Its 4f electrons are held in the core.", "r²SCAN+rVV10": -3.51, "HSE06": -3.61, "rev-vdW-DF2": -2.89}, {"member": "Sb2Se3 (Pnma)", "note": "The 4f electrons of Er are held in the core, in the metal too, which may move all these values alike by some tenths of an eV. Its 4f electrons are held in the core.", "r²SCAN+rVV10": -4.33, "HSE06": -4.3, "rev-vdW-DF2": -3.77}, {"member": "Sb2S3 (Pnma)", "note": "The 4f electrons of Er are held in the core, in the metal too, which may move all these values alike by some tenths of an eV. Its 4f electrons are held in the core.", "r²SCAN+rVV10": -4.79, "HSE06": -4.8, "rev-vdW-DF2": -4.24}], "agreement": {"margin": 0.1, "all methods": {"on_each_member's_sign": {"agree": 4, "disagree": 0}, "on_each_pair's_order": {"agree": 5, "disagree": 0, "too_close_to_tell": 1}}, "HSE06 against r²SCAN+rVV10": {"on_each_member's_sign": {"agree": 4, "disagree": 0}, "on_each_pair's_order": {"agree": 5, "disagree": 0, "too_close_to_tell": 1}, "mean_difference": -0.0475, "mean_absolute_difference_as_percent_of_the_mean_size": 1.6, "mean_absolute_difference_in_changes_between_members_as_percent_of_their_mean_size": 10.8}, "rev-vdW-DF2 against r²SCAN+rVV10": {"on_each_member's_sign": {"agree": 4, "disagree": 0}, "on_each_pair's_order": {"agree": 5, "disagree": 0, "too_close_to_tell": 1}, "mean_difference": 0.577, "mean_absolute_difference_as_percent_of_the_mean_size": 14.3, "mean_absolute_difference_in_changes_between_members_as_percent_of_their_mean_size": 4.9}}}]}